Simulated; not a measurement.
{"formula": "La2(SeO4)3", "space_group": "R-3c", "property": "lattice thermal conductivity", "of": {"temperature_K": 300}, "method": {"name": "the phonons' Boltzmann equation by relaxation times, with three-phonon and isotope scattering, and wave-like tunnelling between branches, on forces from r²SCAN", "program": "The DFT code and phono3py 4.13, with our own scripts for the force constants", "known_error": "In our tests near 300 K, some in PBEsol, crystals that were too anharmonic for this method or had imaginary modes came out at 0.3 to 4 times the measured value."}, "notes": ["The crystal is taken as perfectly ordered, and any mixing of its elements on one kind of site, as in a solid solution, would usually lower the conductivity, and greatly if their masses differ widely.", "An element's sites are numbered in the order in which the structure lists them.", "Wavevectors q are in the reciprocal axes of the conventional cell.", "The remaining notes are on the crystal's structure and ground state.", "The gap in r²SCAN is typically 20 to 30% too narrow, by our tests."], "caution": "Some of these results are doubtful; see the notes after them.", "values": {"conductivity_W_per_m_K": null}, "structure": {"cell": {"a": 10.018, "c": 25.854}, "sites": [["La", "12c", 0, 0, 0.1426], ["Se", "18e", 0.2806, 0, 0.25], ["O", "36f", 0.0338, 0.2161, 0.9065], ["O", "36f", 0.0323, 0.2033, 0.1992]], "relaxed_in": "r²SCAN", "starting_structure": "a guess, made by putting other elements into another crystal's structure, and relaxing or resizing it with learned potentials"}, "ground_state": {"method": "r²SCAN", "program": "dft", "energy_above_hull_meV_per_atom": 31, "magnetic_order": "none"}, "notes_on_the_results": {"notes": ["The conductivity isn't settled, since the fitted force constants give imaginary phonons, among them one of 2i cm⁻¹ at q = (1/2, 0, 1/2) (in the Brillouin zone of R-3c), with 64% of its kinetic energy on O (36% on O2 and 27% on O1) and 28% on Se, which may be the fit's error or a real instability.", "With the imaginary modes simply left out, phono3py gives 0.78 W/(m K) at 300 K, as a mean over directions, with principal values from 0.76 to 0.84. That is by relaxation times and tunnelling, and without four-phonon scattering. It may be far off, and counts as no value. In our test in DFT, five real crystals with modes of up to 110i cm⁻¹ came out at 0.3 to 1.9 times their measured conductivities.", "In its harmonic spectrum, by frozen waves, a mode at Γ or on the zone's boundary is too soft, beside the calculation's noise, to be sure of its frequency or that it's real.", "The remaining notes are on the crystal's structure and ground state.", "The crystal lies 31 meV per atom above another structure of this formula, one built by analogy with a form of Pr₂S₃O₁₂, in space group C2/c."]}, "run_times": {"this_property": ["Drawing of randomly displaced supercells: 2 s on 4 vCPUs (AMD EPYC).", "r²SCAN single point, 48 runs: from 13 s (102 atoms, 2 k-points) to 73 s (170 atoms, 4 k-points) on 16 vCPUs (AMD EPYC), summing to 21 min.", "r²SCAN DFPT permittivity and Born charges with their ground state (34 atoms, 16 k-points, further k-points of its own for the field's response): 32 s on 16 vCPUs (AMD EPYC).", "phono3py, harmonic phonons, after a fit of force constants to given forces (34 atoms, 225 q-points): 3.2 min on 16 vCPUs (AMD EPYC).", "phono3py, phonon Boltzmann transport by relaxation times with three-phonon scattering, after a fit of force constants to given forces (34 atoms, 225 q-points): 7.7 min on 16 vCPUs (AMD EPYC).", "Together these used 8.8 vCPU-hours."]}}